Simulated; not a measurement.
{"formula": "Y2Te3", "space_group": "C2/c", "property": "orbital make-up of the electronic states", "method": {"name": "r²SCAN+rVV10, with Löwdin's projections of the states", "program": "our DFT code", "known_error": "In our tests on 61 crystals, our DFT code and VASP agreed within 0.05 eV on a centre and 1 point on a share nine times in ten, but another choice of orbitals often changes a share by 10 to 60% of itself, and typically moves a centre by 0.1 eV, or by 0.3 for an early metal's d and 0.7 for a metal's p."}, "notes": ["Our DFT code projects the states on free atoms' orbitals, made orthogonal by Löwdin's method, and our own script averages over energy, so counts and shares are approximate.", "A shell's centre is the mean energy of the middle 80% of its filled states, over all its element's atoms, and its marks are the means around their 10% and 90% points. Its count includes its share of the bonds, so a formally empty shell has one too.", "Energies are from the valence-band top, and states are counted down to −17 eV. A shell may have gaps between its marks, so its centre is a mean and needn't be a level. Weight in a distant band can pull a mark far out, and the centre too.", "The shares of the highest filled and the lowest empty state are means over any states that are degenerate with them. Those within 0.3 eV can differ, since a flatter band nearby can outweigh that state.", "The rest of the states lies in shells that aren't named, such as most elements' outer s, or in no orbital, as between the atoms. Most metals' empty p shells aren't projected on, so their neighbours' counts and shares take in part of that weight.", "The d shell of Y is wide enough to take in part of the neighbours' states, so its weight in the filled states can be too high.", "These states are calculated without spin–orbit coupling, which would split Te 5p.", "The remaining notes are on the crystal's structure and ground state.", "Without spin–orbit coupling, a narrow gap in r²SCAN+rVV10 of a compound of Sb, Te, Hg or Tl can be too wide as well as too narrow.", "With spin–orbit coupling a gap in r²SCAN+rVV10 is usually too narrow, so it needn't be nearer the real one than the gap without."], "caution": "The crystal's structure or ground state is in some doubt; see the notes after the results.", "structure": {"cell": {"a": 7.557, "b": 12.983, "c": 7.489, "beta": 109.49}, "sites": [["Y", "4e", 0, 0.2482, 0.25], ["Y", "4e", 0, 0.5853, 0.25], ["Te", "4c", 0.25, 0.25, 0], ["Te", "8f", 0.2464, 0.4162, 0.4998]], "relaxed_in": "r²SCAN+rVV10", "starting_structure": "a calculated one from the Alexandria database"}, "values": {"filled_shells": {"Y 4d": {"electrons_per_atom": 1.9, "centre_eV": null, "lower_mark_eV": null, "upper_mark_eV": -1.1}, "Te 5s": {"electrons_per_atom": 1.7, "centre_eV": -10.49, "lower_mark_eV": -10.9, "upper_mark_eV": -9.9}, "Te 5p": {"electrons_per_atom": 4.6, "centre_eV": -2.05, "lower_mark_eV": -3.4, "upper_mark_eV": -0.7}}, "shares_within_0.3_eV_of_the_valence_band_top_percent": {"Te 5p": 89, "Y 4d": 9, "Te 5s": 1, "the rest": 1}, "shares_within_0.3_eV_of_the_conduction_band_bottom_percent": {"Y 4d": 86, "Te 5p": 9, "the rest": 4}, "shares_of_the_highest_filled_state_percent": {"Te 5p": 97, "Y 4d": 1, "the rest": 1}, "shares_of_the_lowest_empty_state_percent": {"Y 4d": 93, "Te 5p": 3, "the rest": 4}}, "ground_state": {"method": "r²SCAN+rVV10", "program": "our DFT code", "energy_above_hull_meV_per_atom": 31, "magnetic_order": "none"}, "notes_on_the_results": {"notes": ["Part of Y 4d lies far down, among the s bands, which pull its lower mark down to −8.8 eV, and can pull its centre too, which comes out at −2.71 eV, so neither is given as a value.", "The remaining notes are on the crystal's structure and ground state.", "The crystal lies 31 meV per atom above another structure of this formula, one from the Materials Project in space group Fddd."]}, "run_times": {"this_property": ["Our DFT code, r²SCAN+rVV10 single point with density of states (10 atoms, 100 k-points, 648-point k-mesh for the density of states): 71 s on 16 vCPUs (Intel Xeon)."]}}